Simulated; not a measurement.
{"formula": "CaRhF5", "space_group": "C2/c", "property": "spin–orbit splittings at the band edges", "method": {"name": "r²SCAN with spin–orbit coupling", "program": "dft", "known_error": "In our tests on 11 semiconductors with no atom heavier than tellurium, r²SCAN's split-off energies were typically 5% under the measured ones (in Carrier and Wei, arXiv:cond-mat/0403409), while its gaps are usually too narrow, and its spin splittings have had only one test against measurement (Sakano et al., arXiv:1205.3005)."}, "notes": ["The bands, and so the gap, were made self-consistent with spin–orbit coupling, with no atom moved.", "The crystal has an inversion, which with time reversal keeps every level twofold, so no band's spins are split.", "Coordinates of k are in the reciprocal axes of the conventional cell.", "The remaining notes are on the crystal's structure and ground state.", "In our tests on compounds of Rh, Ir, Pd, Pt or Au with oxygen or a halogen, the gap in r²SCAN was typically 30 to 50% narrower than HSE06's, which may itself be too wide."], "structure": {"cell": {"a": 9.096, "b": 6.588, "c": 7.59, "beta": 114.59}, "sites": [["Ca", "4e", 0, 0.459, 0.25], ["Rh", "4a", 0, 0, 0], ["F", "4e", 0, 0.0925, 0.25], ["F", "8f", 0.0124, 0.2981, 0.9713], ["F", "8f", 0.2356, 0.0254, 0.6226]], "relaxed_in": "r²SCAN", "starting_structure": "a calculated one from the Alexandria database"}, "values": {"r²SCAN_gap_without_the_coupling_eV": 1.28, "r²SCAN_gap_with_the_coupling_eV": 1.26, "valence_top_at": "zone-boundary point k = (1, 0, 0)", "conduction_bottom_at": "zone-boundary point k = (1, 0, 0)", "valence_split_off_energy_eV": 0.14, "valence_spin_splitting_meV": 0, "valence_spin_splitting_coefficient_α_eV_Å": 0, "conduction_spin_splitting_meV": 0, "conduction_spin_splitting_coefficient_α_eV_Å": 0}, "ground_state": {"method": "r²SCAN", "program": "dft", "energy_above_hull_meV_per_atom": 33, "magnetic_order": "none"}, "notes_on_the_results": {"notes": ["Without the coupling, the valence edge at the zone-boundary point k = (1, 0, 0) has three levels within 163 meV. With it, the second pair of levels there lies 133 meV lower than the first, and the third 243 meV lower. That fits one threefold level which the crystal field has split, with a split-off energy of 139 meV, though the levels' orbitals weren't examined.", "Without the coupling, the conduction edge isn't a threefold level that lies clear of the other bands, so it gets no split-off energy."]}, "run_times": {"this_property": ["r²SCAN+SOC single point with band energies (14 atoms, 48 k-points, with a search for the band edges over many further k-points): 13 s on 16 vCPUs (AMD EPYC)."]}}